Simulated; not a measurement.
{"formula": "B4C", "space_group": "Cm", "property": "lattice thermal conductivity", "of": {"temperature_K": 600}, "method": {"name": "the phonons' Boltzmann equation with three-phonon, four-phonon and isotope scattering, and wave-like tunnelling between branches, on forces from r²SCAN", "program": "The DFT code, phono3py 4.13 and FourPhonon 1.3, with our own scripts for the force constants", "known_error": "In our test of r²SCAN near 300 K on 44 crystals that are bonded in three dimensions, it lay typically 13% above single crystals' measured values and 50% above polycrystals', and one in ten was off by a factor of 2."}, "notes": ["The conductivity is a mean over directions, for the perfect lattice as it is at 0 K, whether or not that survives to this temperature.", "The force constants were fitted to the forces in 142 randomly displaced supercells, with Born charges found by perturbation theory with r²SCAN.", "The strongest bonds set the cubic forces' share, which says little of a loosely held atom.", "The carriers' medians are weighted by the heat that each mode carries, and that of the free path needn't be the product of the other two. These medians follow whichever modes still carry the heat, so more scattering can raise them.", "Branches are counted from the lowest at each wavevector.", "The phonons' mesh has 490 wavevectors, and a listed mode's share of the heat is that of all its equivalent wavevectors together. The modes nearest Γ also stand for the longer waves that the mesh misses, so their shares, and those of the lowest frequencies, depend on the mesh.", "Tunnelling between branches is in the conductivity, and is left out of the shares of the heat and of the medians. Tunnelling isn't calculated again for any figure in grains, with one isotope or without four-phonon scattering.", "The grains' walls are taken to scatter every phonon.", "Wavevectors q are in the reciprocal axes of the conventional cell.", "The remaining notes are on the crystal's structure and ground state.", "The gap in r²SCAN is typically 20 to 30% too narrow, by our tests."], "structure": {"cell": {"a": 8.753, "b": 5.594, "c": 5.045, "beta": 118.8}, "sites": [["B", "2a", 0, 0, 0], ["B", "2a", 0.1852, 0, 0.6568], ["B", "2a", 0.3834, 0, 0.6312], ["B", "2a", 0.6939, 0, 0.8083], ["B", "4b", 0.0249, 0.1625, 0.324], ["B", "4b", 0.1327, 0.2568, 0.1185], ["B", "4b", 0.2509, 0.2543, 0.5141], ["B", "4b", 0.3566, 0.161, 0.304], ["C", "2a", 0.1965, 0, 0.9944], ["C", "2a", 0.5729, 0, 0.9232], ["C", "2a", 0.8177, 0, 0.701]], "relaxed_in": "r²SCAN", "starting_structure": "a calculated one from the Alexandria database"}, "values": {"conductivity_W_per_m_K": 53, "conductivity_by_axis_W_per_m_K": {"a": 51, "b": 52, "c": 53}, "principal_conductivities_W_per_m_K": [50, 52, 58], "isotopically_pure_conductivity_W_per_m_K": 57, "conductivity_in_100_nm_grains_W_per_m_K": 27, "lattice_thermal_diffusivity_mm2_per_s": 12, "isochoric_heat_capacity_MJ_per_m3_K": 4.37, "heat_carriers": {"median_free_path_nm": 98, "median_speed_km_per_s": 8.7, "median_lifetime_ps": 10, "percent_of_heat_capacity_that_carries_half_the_heat": 0.68}, "frequency_below_which_heat_is_carried_cm-1": {"50%": 186, "90%": 387}, "percent_of_heat_by_frequency_cm-1": {"0 to 100": 15, "100 to 150": 19, "150 to 200": 21, "200 to 250": 14, "250 to 300": 13, "300 to 350": 6, "350 to 400": 2, "400 to 450": 2, "450 to 500": 2, "over 500": 5}, "percent_of_heat_by_branch": {"1": 29, "2": 33, "3": 26, "4": 2, "5": 1, "6": 1, "7 to 45": 8}, "modes_that_carry_the_most_heat": [{"branch": 2, "at": "q = (0, 1/7, 0)", "equivalent_wavevectors": 2, "frequency_cm-1": 83, "speed_km_per_s": 9.7, "lifetime_ps": 55, "percent_of_heat": 2.6}, {"branch": 1, "at": "q = (1/5, 0, 0)", "equivalent_wavevectors": 2, "frequency_cm-1": 82, "speed_km_per_s": 9.3, "lifetime_ps": 54, "percent_of_heat": 2.3}, {"branch": 3, "at": "q = (1/5, 1/7, 0)", "equivalent_wavevectors": 4, "frequency_cm-1": 179, "speed_km_per_s": 14, "lifetime_ps": 12, "percent_of_heat": 2.2}, {"branch": 3, "at": "q = (1/5, 0, 0)", "equivalent_wavevectors": 2, "frequency_cm-1": 121, "speed_km_per_s": 14, "lifetime_ps": 23, "percent_of_heat": 2.2}, {"branch": 3, "at": "q = (0, 1/7, 0)", "equivalent_wavevectors": 2, "frequency_cm-1": 126, "speed_km_per_s": 14, "lifetime_ps": 20, "percent_of_heat": 2.2}, {"branch": 1, "at": "q = (1/5, 1/7, −1/7)", "equivalent_wavevectors": 4, "frequency_cm-1": 122, "speed_km_per_s": 9.1, "lifetime_ps": 27, "percent_of_heat": 2.1}, {"branch": 2, "at": "q = (1/5, 0, 0)", "equivalent_wavevectors": 2, "frequency_cm-1": 85, "speed_km_per_s": 9.6, "lifetime_ps": 46, "percent_of_heat": 2.1}, {"branch": 2, "at": "q = (1/5, 0, −1/7)", "equivalent_wavevectors": 2, "frequency_cm-1": 90, "speed_km_per_s": 9.4, "lifetime_ps": 38, "percent_of_heat": 2.0}], "heat_capacity_weighted_anharmonic_linewidth_percent_of_frequency": 0.55, "cubic_forces_at_classical_thermal_displacements_percent_of_harmonic": 16, "four_phonon_percent_of_heat_carrying_phonons_scattering": 3, "tunnelling_percent_of_conductivity": 2}, "ground_state": {"method": "r²SCAN", "program": "dft", "energy_above_hull_meV_per_atom": 0, "magnetic_order": "none"}, "notes_on_the_results": {"notes": ["The direction of the lowest principal value lies 22° from a.", "The conductivity would be 3% higher without four-phonon scattering, and unchanged in the relaxation-time approximation.", "Our own correction for the longest sound waves, which phono3py's mesh samples poorly, gives 16% of the conductivity.", "A separate calculation of its harmonic spectrum, by frozen waves, found no imaginary mode at its own wavevectors."]}, "run_times": {"this_property": ["Drawing of randomly displaced supercells: 3 s on 4 vCPUs (Intel Xeon).", "r²SCAN single point, 132 runs: from 5 s (45 atoms, 24 k-points) to 14 s (75 atoms, 16 k-points) on 16 vCPUs, summing to 17 min.", "r²SCAN single point, 14 runs (45 atoms, 18 k-points): 9 to 39 s each on 4 vCPUs, summing to 5.6 min.", "r²SCAN DFPT permittivity and Born charges with their ground state (15 atoms, 80 k-points, 96-point k-mesh for the field's response in a reduced basis): 20 s on 16 vCPUs (AMD EPYC).", "phono3py and FourPhonon, phonon Boltzmann transport with three-phonon scattering and randomly sampled four-phonon processes, after a fit of force constants to given forces (15 atoms, 490 three-phonon q-points): 9.3 min on 16 vCPUs (AMD EPYC).", "Together these used 7.4 vCPU-hours."]}}